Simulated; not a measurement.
{"formula": "V2(PO4)(P2O7)", "space_group": "P-1", "property": "magnetic ground state among collinear orders", "method": {"name": "r²SCAN+U (U = 1 eV on V)", "program": "dft", "known_error": "On oxides and halides with a U in our tests, it told rightly whether a magnet has a net moment or is an antiferromagnet in 158 of 184, missed measured ordered moments by 0.3 μB on average, and gave an order to 10 of 11 that really have none. Its competing phases and elements may have used one too. Put on one zero, their energies agreed within 0.13 meV per atom in nine of ten, but about one magnetic run in fifty ended in another state."}, "notes": ["The moments are spins alone, and a site's is that within a sphere whose radius is about 0.4 of its atom's shortest bond.", "A label such as V1 counts that element's sites, in the structure's order.", "In our tests on oxides, the gap in r²SCAN with a U missed measured ones by 0.5 eV on average, and was about as often too wide as too narrow.", "With a U, an order of the d orbitals can distort a crystal far more than it really does."], "caution": "Some of these results are doubtful; see the notes after them.", "values": {"magnetic_order": "ferromagnetic", "kind_of_order_is_decided_in_this_method": false, "net_moment_μB_per_formula_unit": 3.0, "magnetisation_T": 0.18, "site_moments_μB": {"V1": 0.86, "V2": 1.47, "O1": -0.06}, "list_of_orders": [{"order": "spins opposed in all of the V–V pairs at 3.23 Å, none at 4.76 Å and none at 4.83 Å", "energy_meV_per_magnetic_atom": -0.6}, {"order": "parallel spins", "energy_meV_per_magnetic_atom": 0}, {"order": "spins opposed in all of the V–V pairs at 3.23 Å, all at 4.76 Å and none at 4.83 Å", "energy_meV_per_magnetic_atom": 12.0}, {"order": "spins opposed in none of the V–V pairs at 3.23 Å, all at 4.76 Å and none at 4.83 Å", "energy_meV_per_magnetic_atom": 14.8}]}, "structure": {"cell": {"a": 7.157, "b": 7.18, "c": 8.823, "alpha": 70.61, "beta": 71.27, "gamma": 71.92}, "sites": [["V", "2i", 0.1096, 0.1418, 0.036], ["V", "2i", 0.3679, 0.3871, 0.4585], ["P", "2i", 0.0401, 0.4567, 0.2532], ["P", "2i", 0.3237, 0.9503, 0.7115], ["P", "2i", 0.4578, 0.8336, 0.2093], ["O", "2i", 0.0108, 0.6415, 0.0988], ["O", "2i", 0.0519, 0.2661, 0.2058], ["O", "2i", 0.1399, 0.5172, 0.6029], ["O", "2i", 0.1471, 0.9666, 0.8713], ["O", "2i", 0.2361, 0.4542, 0.2852], ["O", "2i", 0.2555, 0.8973, 0.164], ["O", "2i", 0.2783, 0.125, 0.5677], ["O", "2i", 0.3657, 0.222, 0.9316], ["O", "2i", 0.3808, 0.7432, 0.6829], ["O", "2i", 0.4618, 0.6644, 0.3702], ["O", "2i", 0.4865, 0.0269, 0.2418]], "relaxed_in": "r²SCAN+U (U = 1 eV on V)", "starting_structure": "a calculated one from the Materials Project"}, "ground_state": {"method": "r²SCAN+U", "program": "dft", "energy_above_hull_meV_per_atom": 8}, "notes_on_the_results": {"notes": ["By their coarse meshes of k-points, the list's energies can be several meV off.", "The crystal's relaxation began in space group C2/c with 32 atoms in the primitive cell, and didn't keep that symmetry.", "The magnetic order is undecided, since an order that lay near or below parallel spins in rougher runs has no final run on this structure. The values are for the lowest that has one.", "This is the lowest state found from 12 collinear starts. The list's distances and energies, per V, are from rougher runs with fewer k-points, on the structure to which parallel spins first relaxed. With the two compared states relaxed and with the full k-points, the best other state (spins opposed in all of the pairs at 3.23 Å, none at 4.76 Å and all at 4.83 Å) lies 3.5 meV per V higher. The list leaves out further states, from +14.9 up.", "Parallel spins gain 9.4 meV per V by a distortion that changes the crystal's symmetry, to which an opposed order led.", "Another order, which lay 0.6 meV per V below parallel spins in the rougher runs, has no final run on this state's structure. So their lead may be smaller.", "The electrons with a U may settle in several states, and this is the lowest that a search found in this cell. The orbitals with a U have less symmetry than the starting structure, and the atoms were free to follow."]}}